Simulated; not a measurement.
{"formula": "C22H24N4O8", "space_group": "P-1", "property": "electric field gradients and quadrupole couplings", "method": {"name": "r²SCAN+rVV10", "program": "dft", "known_error": "In our tests on 74 crystals, 83 quadrupole couplings of various elements lay typically 10% from the measured ones, and within 25% four times in five, though small ones can be far off."}, "notes": ["The gradients are for atoms at rest. Vzz is the tensor's principal value of largest size. A coupling is the size of eQVzz/h, for the isotope's tabulated quadrupole moment Q (Stone, IAEA, INDC(NDS)-0833, 2021). A site's number counts its element's sites in the structure's order.", "Our tests had no ²H, and no ¹⁴N in a molecule. Where water or a CH₃, NH₃ or NH₄ group turns, a measured coupling is an average, and can be far smaller."], "caution": "Some of these results are doubtful; see the notes after them.", "values": {"sites": {"C1": {"Vzz_1e21_V_per_m2": 3.17, "asymmetry": 0.74}, "C2": {"Vzz_1e21_V_per_m2": 3.7, "asymmetry": 0.3}, "C3": {"Vzz_1e21_V_per_m2": 3.66, "asymmetry": 0.07}, "C4": {"Vzz_1e21_V_per_m2": 3.61, "asymmetry": 0.08}, "C5": {"Vzz_1e21_V_per_m2": 2.44, "asymmetry": 0.49}, "C6": {"Vzz_1e21_V_per_m2": 3.21, "asymmetry": 0.71}, "C7": {"Vzz_1e21_V_per_m2": 3.51, "asymmetry": 0.04}, "C8": {"Vzz_1e21_V_per_m2": 3.79, "asymmetry": 0.18}, "C9": {"Vzz_1e21_V_per_m2": 2.79, "asymmetry": 0.07}, "C10": {"Vzz_1e21_V_per_m2": 2.41, "asymmetry": 0.5}, "C11": {"Vzz_1e21_V_per_m2": 3.79, "asymmetry": 0.07}, "H1": {"Vzz_1e21_V_per_m2": 2.83, "asymmetry": 0.03, "isotope": "2H", "quadrupole_coupling_size_MHz": 0.195, "highest_NQR_line_MHz": 0.148}, "H2": {"Vzz_1e21_V_per_m2": 2.78, "asymmetry": 0.08, "isotope": "2H", "quadrupole_coupling_size_MHz": 0.192, "highest_NQR_line_MHz": 0.148}, "H3": {"Vzz_1e21_V_per_m2": 2.79, "asymmetry": 0.07, "isotope": "2H", "quadrupole_coupling_size_MHz": 0.193, "highest_NQR_line_MHz": 0.148}, "H4": {"Vzz_1e21_V_per_m2": 2.79, "asymmetry": 0.05, "isotope": "2H", "quadrupole_coupling_size_MHz": 0.193, "highest_NQR_line_MHz": 0.147}, "H5": {"Vzz_1e21_V_per_m2": 2.68, "asymmetry": 0.06, "isotope": "2H", "quadrupole_coupling_size_MHz": 0.185, "highest_NQR_line_MHz": 0.142}, "H6": {"Vzz_1e21_V_per_m2": 2.83, "asymmetry": 0.05, "isotope": "2H", "quadrupole_coupling_size_MHz": 0.195, "highest_NQR_line_MHz": 0.149}, "H7": {"Vzz_1e21_V_per_m2": 2.79, "asymmetry": 0.09, "isotope": "2H", "quadrupole_coupling_size_MHz": 0.193, "highest_NQR_line_MHz": 0.149}, "H8": {"Vzz_1e21_V_per_m2": 2.7, "asymmetry": 0.08, "isotope": "2H", "quadrupole_coupling_size_MHz": 0.187, "highest_NQR_line_MHz": 0.144}, "H9": {"Vzz_1e21_V_per_m2": 2.84, "asymmetry": 0.05, "isotope": "2H", "quadrupole_coupling_size_MHz": 0.196, "highest_NQR_line_MHz": 0.149}, "H10": {"Vzz_1e21_V_per_m2": 2.71, "asymmetry": 0.08, "isotope": "2H", "quadrupole_coupling_size_MHz": 0.187, "highest_NQR_line_MHz": 0.144}, "H11": {"Vzz_1e21_V_per_m2": 2.79, "asymmetry": 0.07, "isotope": "2H", "quadrupole_coupling_size_MHz": 0.193, "highest_NQR_line_MHz": 0.148}, "H12": {"Vzz_1e21_V_per_m2": 1.9, "asymmetry": 0.03, "isotope": "2H", "quadrupole_coupling_size_MHz": 0.131, "highest_NQR_line_MHz": 0.099}, "O1": {"Vzz_1e21_V_per_m2": -13.1, "asymmetry": 0.49, "isotope": "17O", "quadrupole_coupling_size_MHz": 8.09, "highest_NQR_line_MHz": 2.33}, "O2": {"Vzz_1e21_V_per_m2": -15.8, "asymmetry": 0.02, "isotope": "17O", "quadrupole_coupling_size_MHz": 9.79, "highest_NQR_line_MHz": 2.94}, "O3": {"Vzz_1e21_V_per_m2": -15.9, "asymmetry": 0.03, "isotope": "17O", "quadrupole_coupling_size_MHz": 9.86, "highest_NQR_line_MHz": 2.96}, "O4": {"Vzz_1e21_V_per_m2": -11.8, "asymmetry": 0.56, "isotope": "17O", "quadrupole_coupling_size_MHz": 7.29, "highest_NQR_line_MHz": 2.07}, "N1": {"Vzz_1e21_V_per_m2": -6.31, "asymmetry": 0.05, "Vzz_axis": "at 87° to its shortest bond (to C)", "isotope": "14N", "quadrupole_coupling_size_MHz": 3.12, "highest_NQR_line_MHz": 2.38}, "N2": {"Vzz_1e21_V_per_m2": -3.13, "asymmetry": 0.91, "Vzz_axis": "at 51° to the line to its nearest atom, an H", "isotope": "14N", "quadrupole_coupling_size_MHz": 1.54, "highest_NQR_line_MHz": 1.51}}}, "structure": {"cell": {"a": 4.689, "b": 8.711, "c": 12.774, "alpha": 92.92, "beta": 91.44, "gamma": 102.37}, "sites": [["C", "2i", 0.0302, 0.002, 0.1699], ["C", "2i", 0.0798, 0.7627, 0.742], ["C", "2i", 0.103, 0.276, 0.3615], ["C", "2i", 0.1824, 0.7722, 0.0843], ["C", "2i", 0.2124, 0.9336, 0.0959], ["C", "2i", 0.2792, 0.268, 0.1236], ["C", "2i", 0.3313, 0.8365, 0.4036], ["C", "2i", 0.3496, 0.7066, 0.0124], ["C", "2i", 0.4149, 0.0331, 0.0361], ["C", "2i", 0.4517, 0.1978, 0.0472], ["C", "2i", 0.4209, 0.3789, 0.642], ["H", "2i", 0.0259, 0.6969, 0.1307], ["H", "2i", 0.1289, 0.6552, 0.7702], ["H", "2i", 0.2224, 0.8149, 0.3265], ["H", "2i", 0.1866, 0.8736, 0.4603], ["H", "2i", 0.2832, 0.8444, 0.7266], ["H", "2i", 0.228, 0.6087, 0.4535], ["H", "2i", 0.2386, 0.288, 0.6638], ["H", "2i", 0.3416, 0.4755, 0.6094], ["H", "2i", 0.3248, 0.5803, 0.0037], ["H", "2i", 0.4377, 0.579, 0.289], ["H", "2i", 0.5289, 0.9275, 0.3991], ["H", "2i", 0.466, 0.2789, 0.4912], ["O", "2i", 0.0391, 0.3802, 0.4218], ["O", "2i", 0.1528, 0.0794, 0.7785], ["O", "2i", 0.3119, 0.4104, 0.1395], ["O", "2i", 0.2954, 0.1985, 0.3781], ["N", "2i", 0.0727, 0.1656, 0.1775], ["N", "2i", 0.412, 0.6909, 0.4371]], "relaxed_in": "r²SCAN+rVV10", "starting_structure": "a measured one from the Crystallography Open Database"}, "ground_state": {"method": "r²SCAN+rVV10", "program": "dft", "energy_above_hull_meV_per_atom": 158, "magnetic_order": "none"}, "notes_on_the_results": {"notes": ["By Löwdin's projections, N1's p orbital along the axis of Vzz holds 1.51 electrons, and the two across it 1.20 each on average; N2's p orbital along the axis of Vzz holds 1.43 electrons, and the two across it 1.26 each on average. These counts move charge from anions to cations, so they compare only between sites with like neighbours, and to about 0.03 electron. In our tests such counts followed large changes of a gradient, but not always those of about 10%.", "Where the asymmetry is near 1, Vzz's sign and axis say little.", "The remaining notes are on the crystal's structure and ground state.", "In our tests on crystals of molecules, so narrow a gap in r²SCAN+rVV10 was typically 25 to 40% narrower than HSE06's, which may itself be too narrow."]}, "run_times": {"this_property": ["r²SCAN+rVV10 single point with electric field gradients (58 atoms, 96 k-points): 24 s on 16 vCPUs (AMD EPYC).", "r²SCAN+rVV10 single point (58 atoms, 96 k-points): 31 s on 16 vCPUs (AMD EPYC).", "Together these used 15 vCPU-minutes."]}}